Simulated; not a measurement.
{"film": "amorphous InGaZnO₄ (cooled at 270 K/ps)", "defect": "a doubly ionised oxygen vacancy", "series": "Oxygen vacancies in whole cells of amorphous In–Ga–Zn oxides, from film to film", "method": "Plane-wave PAW DFT in our DFT code, at the one k-point (¼, ¼, ¼) and at the film's own fixed lattice. r²SCAN found the structures, with the middle of a smooth cutoff at 330 eV in the searches and then at 540 eV. HSE06, DD-PBE0 and HISS are single points at those structures, at 510 eV. DD-PBE0 has 1/ε∞ = 0.279 of exact exchange, by the film's calculated ε∞, and HISS is a double range-separated hybrid. An even number of electrons was relaxed without spin, and then tested for a lower magnetic state in r²SCAN, but not in the hybrids. \"HSE06, relaxed\" has each structure converged again in HSE06. The search alone was at the k-point (½, ½, ½). A site is named by the metals about its O in the perfect film. A vacancy's site is the O's place that is left over when all O are matched to those by the least movement. The vacancy was relaxed at every O, and again with each near O halfway into it. Further starts came from a learned potential, which relaxed nine hard shakes at every O, and annealed the 16 lowest sites for 16 ps at up to 900 K. The neutral vacancy was relaxed at every O and about the lowest ionised forms, with metals drawn together, but had no anneal of its own, which may raise the level. A neutral form counts only if it keeps its electrons, though one that gives them to the conduction band may lie lower. A minimum or a hop wasn't kept if its atoms that move over 0.5 Å (16 or more, for a neutral form) form a chain across the cell, and so join their own images. A glass can relax for good when it's disturbed. So at low or limiting minima the defect was undone and the film relaxed, and any gain of over 0.05 eV was added back there, and at each minimum that is nearer to that film than to the first. That test can miss a gain, so a low site may still owe some of its depth to one. It can also find a gain that a form hadn't taken, which puts that form too high. A vacancy's O was put back in its own place and in other holes, 24 of them for the lowest sites. A minimum's chain across the cell was counted from the first film. But once the search had ended, up to two refused minima of charge +2 were tested further, if they lay over 0.05 eV under the lowest and had no chain as counted from a film that had relaxed for good. Each was kept if it stayed that low after more tests for a gain, and also after allowing for its change against plain vacancies in a cell four times as large. A gain that those tests found was also added back at any kept minimum that is nearer to its film than to every earlier one. The table's energies are r²SCAN single points at 540 eV on the search's structures. An O's lowest minimum may also be one that the search for hops came upon, and the low sites were searched hardest. The cell's lowest were relaxed again at 540 eV. A linear fit of ours, of the hybrids' energies to interatomic distances, then picked any further minima of charge +2 that a hybrid might put under the lowest, and up to three of those were converged too. One was passed over if it lay in another relaxed film, or if its own or a neighbour's undoing showed a gain in r²SCAN, or by that fit one of over half its depth in a hybrid. No value is the fit's. A formation energy has the Fermi level at the same method's conduction edge, with the atoms at rest, counts O from ½O₂ and H from ½H₂, and has Kumagai and Oba's correction for a charge's images, as the mean over the cell's converged structures at that charge. The level is the Fermi level at which the lowest forms that were found at the two charges tie, wherever they lie in the cell. It's counted from that edge, so one in the gap is negative. Lengths, charges and harmonic wavenumbers are r²SCAN's. In, Ga and Zn count as bonded to O within 2.65, 2.35 and 2.5 Å, and to H within 2.45, 2.2 and 2.25. A bond to O is broken or made if it passes that by 0.15 Å on both sides.", "film's_making": "The film is modelled by 8 cubic, periodic and stoichiometric cells of 168 atoms, with no surface and no hydrogen of their own. A learned potential cooled each from a melt, at 270 K/ps from 1,900 to 700 K, at no pressure. r²SCAN relaxed the cells to zero pressure, though a cube keeps a shear stress of about 1 GPa, and aged them: it put a vacancy (neutral, and +2) or a proton at each O, or a hydride beside each metal atom, relaxed, undid that and relaxed again, and kept any form that was over 0.04 eV lower with no O–O or metal–metal bond. A wider search can still find lower ones. A sputtered or ALD film isn't made so, and its structure may differ.", "known_errors": "In six cells of different compositions, r²SCAN's search for the ionised vacancy went on with more starts at every O, about 65% more hops and a longer anneal at 1,000 K, which lowered the lowest site in two, by 0.05 and 0.15 eV (2 and 10% of the long-range barrier). None of those cells was of lowered density. A minimum that is nearer to several relaxed films than to the first takes the greatest of their gains, which may be too much. At the search's own sites every method takes r²SCAN's gain, which the lowest has in about a third of the cells. Some of a site's depth in a hybrid may be a gain of the film's that r²SCAN lacks. The remaining tests were of defects at single sites in such films. Forms in five compositions were relaxed again in cells eight times as large, in r²SCAN at the lower cutoff and with no new search. Some bare vacancies then gave their electrons to the band, and fell by 0.4 to 1.5 eV (30% of r²SCAN's gap or more), so the small cell can hold forms that a film wouldn't. They were all three neutral ones whose filled level lay within 0.3 eV of the conduction edge, three of 13 from there to 0.7, and seven of nine at +1 within 0.6, but none of 13 deeper forms. With electrons kept at the defect, 39 levels moved by 0.05 eV (root mean square; 4% of that gap), and 81 formation energies by 0.06, but 20 others, in which more than five atoms move over 0.5 Å, by 0.18 (15%). At the same structures, 16 r²SCAN levels differed in VASP by 0.04 eV, and 40 formation energies by 0.07 (root mean squares; 3 and 5% of the gap). From each method's conduction edge, 29 levels lay on average 0.57 eV higher in r²SCAN than in the RPA with G₀W₀'s edge, and 0.40 higher in HSE06 (19 and 14% of G₀W₀'s gap). DD-PBE0's and HISS's differed from the RPA's by 2 and 5% of it (root mean squares), though their gaps are 17% wider.", "lab_check": "We found no measured thermodynamic level or formation energy of this defect in an amorphous film, so those and their trends with composition are unchecked. In crystalline ZnO, each method makes the vacancy deep, with no stable +1 charge, as is observed. Its filled level's depth there was 32% (1.0 eV) less than its absorption peak's energy in HSE06, which misses our bar of 0.8 eV, and 9 to 11% less in DD-PBE0 and HISS. With no bar set, 53 neutral vacancies' filled levels in amorphous InGaZnO₄ were compared with the mean optical depths of states in two sorts of transistor, which were put down to vacancies only by comparison with DFT. On average HSE06's were 17 and 31% too shallow, DD-PBE0's 36 and 13% too deep, and HISS's within 15%. HSE06's gap of amorphous InGaZnO₄ is 21% under measured ones, and DD-PBE0's and HISS's are 8 to 9% over.", "cell": {"name": "cell 5", "atoms": "In24 Ga24 Zn24 O96", "side_Å": 12.91, "film's_density_g/cm³": 5.75, "defects_per_cm³": "5e+20"}, "table_in_r²SCAN": {"columns": "the O that was taken out and its metals; after a plain relaxation, the O whose place is vacant, the furthest move of an atom in Å and the energy; and the energy of the lowest minimum that was found with the first O's place vacant. Energies are in eV, over the table's lowest.", "rows": ["72 Ga3 88 1.5 0.07 0.67", "73 InGaZn 73 0.9 0.75 0.75", "74 In2Ga 74 1.1 0.91 0.90", "75 Ga3 88 3.1 0.63 none", "76 InGa2 76 0.7 1.21 0.73", "77 InGaZn2 163 2.6 0.49 none", "78 In2Ga2 78 1.2 1.21 1.06", "79 GaZn2 79 1.7 1.34 0.83", "80 In2Ga 80 0.9 1.48 1.26", "81 In2GaZn 160 1.9 1.36 3.08", "82 In2GaZn 82 1.3 1.13 1.13", "83 GaZn2 83 0.6 0.41 0.24", "84 In2Zn 84 1.0 1.34 0.97", "85 GaZn3 85 0.8 1.04 1.03", "86 Ga3 149 2.3 0.12 1.32", "87 In3Ga 87 0.9 1.47 1.37", "88 InGaZn 88 1.6 0.63 0.00", "89 In2Ga2 89 1.1 1.24 1.19", "90 In2Ga2 119 1.9 0.31 none", "91 InGa2 91 1.4 0.24 0.13", "92 In2Zn2 92 1.1 0.57 0.30", "93 InGaZn 93 0.7 1.74 0.41", "94 InZn3 94 0.8 1.34 1.34", "95 Ga3 88 1.5 0.33 0.65", "96 GaZn3 96 0.9 0.64 0.33", "97 InGa2Zn 97 0.5 2.18 1.82", "100 In2Zn2 100 0.9 0.64 0.58", "101 In3Zn 101 0.9 1.12 0.66", "102 Ga2Zn 102 1.5 0.27 0.24", "103 In2GaZn 103 1.6 0.15 0.15", "104 InGaZn 104 1.1 2.16 2.16", "105 In2Zn 105 0.9 0.61 0.61", "106 In2Zn 106 1.4 0.10 0.10", "107 Ga2 149 2.3 0.61 0.62", "108 InGa2 108 1.4 1.19 1.04", "109 InGa2 109 0.8 1.38 1.38", "110 InGaZn 110 0.8 1.74 1.20", "111 GaZn3 111 0.6 0.33 0.26", "112 In2Ga2 112 1.0 0.81 0.81", "113 InGaZn 113 0.8 1.32 1.32", "114 GaZn3 114 0.7 0.99 0.89", "115 InGaZn2 115 1.3 0.35 0.15", "116 InGaZn 116 0.7 1.54 1.54", "117 InGa2Zn 88 2.6 0.63 none", "118 InGaZn 118 1.0 1.44 0.85", "119 Ga3 119 1.3 0.31 0.13", "120 In3Zn 120 0.9 1.28 1.25", "121 In2Ga 123 2.5 0.55 none", "122 InGa2 131 2.5 0.56 none", "123 In2Zn 123 1.0 0.50 0.06", "124 In2Ga 124 1.6 1.32 1.32", "125 InGa2Zn 125 0.5 0.75 0.45", "126 In2Ga 126 0.5 1.10 1.09", "127 InGa2Zn 127 1.3 1.45 1.43", "128 InGa2 128 0.8 3.00 3.00", "130 Zn3 130 1.0 1.55 1.55", "131 In2Zn 131 1.1 0.56 0.34", "132 InZn3 132 1.4 0.37 0.27", "133 In2Zn 133 1.6 1.10 0.43", "134 In2Zn 134 0.6 1.10 1.10", "135 InGa2Zn 135 1.2 2.14 1.98", "136 In3 136 1.1 1.29 1.29", "137 InGaZn2 73 2.9 0.75 none", "138 InGaZn 108 1.9 1.43 1.33", "139 InGaZn 88 2.0 0.33 0.74", "140 In2Zn2 140 0.8 1.74 1.62", "141 In2Zn2 162 2.4 0.85 1.41", "142 In3Ga 142 0.8 2.12 2.09", "143 InGaZn 143 0.7 1.57 0.91", "144 Ga3 144 1.0 0.99 0.50", "145 In2Ga 145 0.6 2.38 2.38", "146 In3 146 1.0 0.69 0.16", "147 In2Zn2 132 1.6 0.27 0.59", "148 In3Zn 166 2.5 0.74 none", "149 Ga2Zn 149 0.9 0.30 0.10", "150 InGaZn 150 1.3 1.21 1.21", "151 InGa2 149 1.7 0.12 1.97", "152 In3Ga 152 0.8 1.41 1.41", "154 In2GaZn 154 0.9 2.44 2.44", "155 Zn4 155 0.9 0.63 0.07", "156 InGa2 156 1.2 1.90 1.22", "157 In3 157 1.0 1.19 1.00", "158 In2GaZn 158 0.8 0.46 0.38", "159 InGaZn2 159 1.6 1.46 1.46", "160 InGaZn2 160 1.1 0.53 0.11", "161 InGa2 125 1.8 0.70 0.44", "162 In2Zn2 162 0.7 0.85 0.49", "163 InGaZn 163 1.3 0.83 0.31", "164 In2Zn2 164 0.9 2.60 1.41", "165 In2GaZn 165 1.4 1.34 0.99", "166 InZn3 166 0.7 0.74 0.00"], "after_a_plain_relaxation": {"mean_eV": 1.02, "standard_deviation_eV": 0.62, "mean_by_metals_eV": {"Ga3": "0.41 at 6 sites", "InGaZn2": "0.71 at 5 sites", "GaZn3": "0.75 at 4 sites", "In2Zn": "0.76 at 7 sites", "InZn3": "0.82 at 3 sites", "In2Ga2": "0.89 at 4 sites", "In3Zn": "1.04 at 3 sites", "In3": "1.05 at 3 sites", "In2Zn2": "1.07 at 7 sites", "InGa2": "1.14 at 9 sites", "In2GaZn": "1.15 at 6 sites", "InGaZn": "1.28 at 13 sites", "In2Ga": "1.29 at 6 sites", "InGa2Zn": "1.43 at 5 sites", "In3Ga": "1.67 at 3 sites"}}}, "O_whose_plain_relaxation_failed_or_spanned_the_cell": {"Ga2Zn2": 1, "In2GaZn": 1, "InGaZn2": 1, "In2Zn": 1, "InGaZn": 1}, "cell's_gap_eV": {"r²SCAN": 0.95, "HSE06": 2.08, "DD-PBE0": 3.06, "HISS": 2.93, "HSE06, relaxed": 2.19}, "lowest_at_charge_+2": [{"site": "O 88 (InGaZn)", "its_metals_in_the_perfect_film_(and_how_many_O_each_has)": "Ga at 1.86 Å (4 O), Zn at 1.94 Å (4 O), In at 2.08 Å (4 O)", "film's_change": {"furthest_move": "Ga by 1.09 Å", "move_over_0.5_Å": "1 Ga, 2 O and 1 In", "bonds_broken": "1 In–O and 1 Zn–O", "bonds_made": "2 In–O, 2 Ga–O and 1 Zn–O"}, "atoms_within_3.5_Å_xyz": "O -1.39 -1.41 0.34; In -0.49 -0.36 2.03; Zn -1.46 1.00 -1.50; O 2.33 0.07 -0.18; O 0.40 1.31 -2.15; Ga 1.68 0.00 -1.93; O 0.60 2.51 0.46; O 1.44 0.52 2.45; O -2.01 0.99 1.89; Ga 2.15 1.68 1.13; O 0.68 -1.39 -2.62; O 0.47 -2.18 2.15; Zn -0.46 -3.08 0.58; O -2.18 -0.55 -2.37; Ga 1.02 2.93 -1.37; O -2.16 2.55 -0.70", "formation_energy_eV": {"r²SCAN": 2.2}, "notes": ["Here or in a minimum beside it the film itself has relaxed for good, for which 0.43 eV, from the search, was added to every method's energy."]}, {"site": "O 166 (InZn3)", "its_metals_in_the_perfect_film_(and_how_many_O_each_has)": "Zn at 2.01 Å (4 O), Zn at 2.03 Å (4 O), Zn at 2.03 Å (4 O), In at 2.06 Å (5 O)", "film's_change": {"furthest_move": "Ga by 1.06 Å", "move_over_0.5_Å": "1 Ga, 6 O and 2 Zn", "bonds_broken": "1 In–O, 3 Ga–O and 1 Zn–O", "bonds_made": "2 In–O, 3 Ga–O and 2 Zn–O"}, "atoms_within_3.5_Å_xyz": "In 1.94 0.62 -0.08; Zn -1.11 1.75 0.94; O 0.53 2.24 0.23; O 1.69 -1.19 1.09; O 1.69 -0.45 -1.95; Zn -0.01 -1.37 -2.26; Zn 0.13 -2.50 0.89; O -1.18 -1.59 1.99; O -2.62 -0.78 -0.88; O -2.61 0.78 1.24; O -0.70 -2.74 -1.03; Ga -2.71 -1.13 1.05; O 0.27 1.71 -3.00", "formation_energy_eV": {"r²SCAN": 2.2, "HSE06": 2.57, "DD-PBE0": 3.49, "HISS": 3.76, "HSE06, relaxed": 2.68}, "notes": ["Here or in a minimum beside it the film itself has relaxed for good, for which 0.13 eV, from the search, was added to every method's energy."]}, {"site": "O 149 (Ga2Zn)", "its_metals_in_the_perfect_film_(and_how_many_O_each_has)": "Ga at 1.84 Å (4 O), Ga at 1.88 Å (4 O), Zn at 1.99 Å (4 O)", "film's_change": {"furthest_move": "O by 1.11 Å", "move_over_0.5_Å": "3 O and 1 Ga", "bonds_broken": "3 Ga–O and 1 Zn–O", "bonds_made": "3 Ga–O and 1 Zn–O"}, "atoms_within_3.5_Å_xyz": "O 1.19 1.04 -0.55; Ga 1.14 0.57 1.29; Zn -1.99 1.17 -0.53; O 1.36 -1.19 1.62; Ga 1.61 -0.09 -1.92; Zn 0.89 -2.50 0.23; O 0.08 1.65 2.33; O -2.75 -0.57 -0.63; O 0.10 -0.50 -2.91; O 1.89 -1.85 -1.40; O -1.14 2.66 -1.24; O -0.85 -3.12 0.44; In 0.90 3.16 -1.06", "formation_energy_eV": {"r²SCAN": 2.29, "HSE06": 2.48, "DD-PBE0": 3.33, "HISS": 3.36, "HSE06, relaxed": 2.55}, "notes": ["The fit picked this site."]}], "lowest_at_charge_0,_from_216_starts": [{"site": "O 136 (In3)", "trapped_electrons": {"of_the_highest_filled_level": "In with 4 O has 21% (and gains 0.66 e), In with 5 O has 16% (and gains 0.41 e)", "closest_of_those_metals": "In–In at 2.77 Å, against 3.48 in the perfect film"}, "film's_change": {"furthest_move": "O by 0.89 Å", "move_over_0.5_Å": "5 O, 2 In, 3 Ga and 1 Zn", "bonds_broken": "1 In–O, 2 Ga–O and 3 Zn–O", "bonds_made": "3 In–O, 1 Ga–O and 2 Zn–O"}, "atoms_within_3.5_Å_xyz": "In -0.33 1.58 0.66; In -1.58 -0.50 -0.68; O 0.19 -1.83 -1.19; O 0.97 0.77 2.10; In 2.10 -1.63 -0.61; O 2.00 0.34 -2.18; O -2.09 -1.93 1.00; O 1.02 2.85 -0.41; O -1.55 0.45 -2.82; O 0.04 -2.14 2.56; Zn 0.39 0.21 -3.34; Ga 2.26 2.09 -1.55; Ga -1.59 -1.27 2.82", "formation_energy_eV": {"r²SCAN": 2.28, "HSE06": 2.07, "DD-PBE0": 2.11, "HISS": 2.37, "HSE06, relaxed": 2.08}}, {"site": "O 136 (In3)", "trapped_electrons": {"of_the_highest_filled_level": "In with 4 O has 22% (and gains 0.67 e), In with 5 O has 15% (and gains 0.40 e)", "closest_of_those_metals": "In–In at 2.78 Å, against 3.48 in the perfect film"}, "film's_change": {"furthest_move": "O by 0.95 Å", "move_over_0.5_Å": "4 O, 2 In, 3 Ga and 1 Zn", "bonds_broken": "1 Ga–O and 2 Zn–O", "bonds_made": "3 In–O and 1 Ga–O"}, "atoms_within_3.5_Å_xyz": "In -0.33 1.61 0.64; In -1.61 -0.49 -0.65; O 0.18 -1.81 -1.15; O 1.01 0.87 2.07; In 2.10 -1.62 -0.61; O 1.98 0.35 -2.18; O -2.14 -1.90 0.99; O 1.04 2.89 -0.41; O -1.55 0.45 -2.81; O -0.04 -2.11 2.61; Zn 0.38 0.22 -3.35; Ga 2.25 2.10 -1.57; Ga -1.67 -1.27 2.80", "formation_energy_eV": {"r²SCAN": 2.36, "HSE06": 2.15, "DD-PBE0": 2.2, "HISS": 2.52, "HSE06, relaxed": 2.15}}], "level_(+2/0)_from_the_conduction_edge_eV": {"r²SCAN": 0.04, "HSE06": -0.21, "DD-PBE0": -0.61, "HISS": -0.5, "HSE06, relaxed": -0.24}, "methods_agree_on_its_sign": false, "notes": ["In the search, the defect was undone at 127 minima of charge +2, and gains of up to 1.34 eV were added back at 344 of all 694.", "In the search's r²SCAN a refused minimum lay 0.87 eV (93% of the long-range barrier) under the lowest site, in a film that had relaxed for good, with the gain that was then known added back. It wasn't kept, as its own or a neighbouring minimum's test found a still lower film, though it may not have taken all that gain.", "In the search's r²SCAN a refused minimum lay 0.39 eV (42% of the long-range barrier) under the lowest site, in a film that had relaxed for good, with the gain that was then known added back. It wasn't kept, as its own or a neighbouring minimum's test found a still lower film, though it may not have taken all that gain.", "After those tests another refused minimum of that sort lay 0.42 eV (45% of the long-range barrier) under the lowest that is kept, in the search's r²SCAN. It didn't have the full tests, which most such minima fail.", "Of the minima that the fit picked, 3 were converged and kept; 6 were passed over for a likely gain of the film's, which wasn't added back."], "run_times": ["rough r²SCAN relaxations of a search, in our DFT code, 117 runs (167 atoms): 57 to 1,808 s each on 4 vCPUs (AMD EPYC, Intel Xeon).", "relaxations with a learned potential, and not DFT, 2 runs (167 atoms): 137 to 144 s each on one shared H100.", "anneals by molecular dynamics, and relaxations with a learned potential, and not DFT, 2 runs (167 atoms): 357 to 359 s each on one shared H100.", "r²SCAN single points at the search's sites, with the search for lower states, in our DFT code, 7 runs (167 atoms): 21 to 116 s each on one H100.", "r²SCAN relaxation and single point, in our DFT code, 9 runs (167 to 168 atoms): 169 to 497 s each on 8 vCPUs (AMD EPYC, Intel Xeon).", "single points in HSE06, DD-PBE0, HISS, with the search for lower states, in our DFT code, 18 runs (167 atoms): 38 to 81 s each on one H100.", "HSE06 relaxation and single point, in our DFT code, 8 runs (167 atoms): 24 to 39 s each on one H100.", "single points in HSE06, DD-PBE0, HISS, with the search for lower states, in our DFT code (168 atoms): 44 s on one H200.", "HSE06 relaxation and single point, in our DFT code (168 atoms): 24 s on one H200.", "rough r²SCAN relaxations of a search, in our DFT code (168 atoms): 64 s on 8 vCPUs (AMD EPYC).", "single points in r²SCAN, HSE06, DD-PBE0, HISS, with the search for lower states, in our DFT code (168 atoms): 119 s on one H200.", "single points in HSE06, with the search for lower states, in our DFT code (168 atoms): 36 s on one H200.", "the whole cell's rough r²SCAN force constants, by finite differences, in our DFT code, 16 runs (167 atoms): 129 to 205 s each on one H100.", "r²SCAN saddle search and single point, in our DFT code, 10 runs (167 atoms): 215 to 512 s each on 8 vCPUs (AMD EPYC, Intel Xeon).", "HSE06 saddle search and single point, in our DFT code, 10 runs (167 atoms): 29 to 36 s each on one H100.", "the molecule O₂ in each method, in our DFT code (2 atoms): 69 s on one H200."]}